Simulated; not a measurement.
{"formula": "AgAu3Al", "space_group": "P2_1/c", "property": "plasma frequency and Fermi velocity", "method": {"name": "r²SCAN", "program": "The DFT code and BoltzTraP2 26.3.1", "known_error": "In our tests on 28 metals, its plasma frequencies missed the measured ones by 13% in the median and were mostly too high, most of all in the magnets Fe and FeSn, at 1.7 and 2.6 times the measured."}, "notes": ["BoltzTraP2 interpolated the bands from 9472 irreducible k-points. The sums over the Fermi surface are at 300 K, without spin–orbit coupling. The plasma frequency is Drude's, unscreened. All electrons are taken to have one mean free path λ, which isn't calculated. Correlations that make electrons heavier are left out."], "structure": {"cell": {"a": 7.216, "b": 6.556, "c": 8.02, "beta": 110.16}, "sites": [["Ag", "4e", 0.2148, 0.0211, 0.2307], ["Au", "4e", 0.0657, 0.694, 0.9851], ["Au", "4e", 0.2024, 0.051, 0.8625], ["Au", "4e", 0.3807, 0.1057, 0.6041], ["Al", "4e", 0.4349, 0.708, 0.5722]], "relaxed_in": "r²SCAN", "starting_structure": "a calculated one from the Alexandria database"}, "values": {"plasma_frequency_eV": 4.84, "rms_fermi_velocity_1e5_m_per_s": 7.57, "resistivity_times_mean_free_path_1e-16_ohm_m2": 17.0, "lowest_plasma_frequency_eV": 4.6, "highest_plasma_frequency_eV": 4.99, "resistivity_times_mean_free_path_along_best_axis_1e-16_ohm_m2": 15.8, "resistivity_times_mean_free_path_along_worst_axis_1e-16_ohm_m2": 18.4}, "ground_state": {"method": "r²SCAN", "program": "dft", "energy_above_hull_meV_per_atom": 52, "magnetic_order": "none"}, "notes_on_the_results": {"notes": ["The plasma frequency is 4.99 eV at 4° from a, 4.91 at 4° from the normal to the ab plane and 4.60 along b, with a root mean square of 4.84. On their own k-mesh, these sums have 0.28 states per eV and atom at the Fermi level.", "The resistivity times λ is 15.8 × 10⁻¹⁶ Ω m² at 5° from the normal to the bc plane, 16.8 at 5° from c and 18.4 along b, with a harmonic mean of 17.0."]}, "run_times": {"this_property": ["r²SCAN single point with band energies, 34 runs (20 atoms, 150 k-points): from 32 s (bands at 70 k-points) to 2.4 min (bands at 557 k-points) on 16 vCPUs, summing to 52 min.", "BoltzTraP2, band interpolation and Boltzmann transport, 4 runs (20 atoms, 7 bands): from 5 s (171 irreducible k-points) to 16 s (1,224 irreducible k-points) on 4 vCPUs (AMD EPYC), summing to 34 s.", "BoltzTraP2, band interpolation and Boltzmann transport, 2 runs (20 atoms, 7 bands): 31 s (3,383 irreducible k-points) and 3.7 min (9,472 irreducible k-points) on 32 vCPUs (AMD EPYC).", "Together these used 16 vCPU-hours."]}}